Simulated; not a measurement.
{"formula": "Sc6SeO12", "space_group": "R-3", "property": "effective masses", "method": {"name": "r²SCAN without spin–orbit coupling or phonons, as the bare bands' conductivity masses, averaged over each edge's carriers at 300 K", "program": "The DFT code and BoltzTraP2 26.3.1", "known_error": "We have no test on bands as narrow as its holes', whose masses depend strongly on the functional, and whose real carriers often hop as small polarons, while in our tests the electrons' masses of 12 semiconductors were 8% off HSE06's."}, "notes": ["A carrier's mass is the harmonic mean over directions.", "The distance to the next band is the least at one k-point, among the states within 0.1 eV of the edge.", "Coordinates of k are in the reciprocal axes of the conventional cell.", "The remaining notes are on the crystal's structure and ground state.", "The gap in r²SCAN is typically 20 to 30% too narrow, by our tests."], "caution": "Some of these results are doubtful; see the notes after them.", "structure": {"cell": {"a": 9.091, "c": 8.712}, "sites": [["Sc", "18f", 0.0406, 0.2545, 0.6417], ["Se", "3a", 0, 0, 0], ["O", "18f", 0.0283, 0.2225, 0.3993], ["O", "18f", 0.0399, 0.1841, 0.8875]], "relaxed_in": "r²SCAN", "starting_structure": "a calculated one from the Alexandria database"}, "values": {"electron_mass_mₑ": 1.9, "electron_masses_by_direction_mₑ": {"in the ab plane": 1.4, "along c": 4.9}, "electron_density_of_states_mass_mₑ": 2.1, "effective_density_of_conduction_states_at_300_K_per_cm3": 7.5e+19, "conduction_bottom_at": "Γ", "distance_to_the_next_conduction_band_eV": 1.58, "hole_mass_mₑ": 5.3, "hole_masses_by_direction_mₑ": {"in the ab plane": 4.9, "along c": 6.2}, "hole_density_of_states_mass_mₑ": 17, "effective_density_of_valence_states_at_300_K_per_cm3": 1.8e+21, "valence_top_at": "near k = (0.21, 0.57, 0.18)", "distance_to_the_next_valence_band_eV": 0.0}, "ground_state": {"method": "r²SCAN", "program": "dft", "energy_above_hull_meV_per_atom": 2, "magnetic_order": "none"}, "notes_on_the_results": {"notes": ["HSE06 puts the valence top at Γ, so the holes' masses may differ from these."]}, "run_times": {"this_property": ["r²SCAN single point with band energies, 5 runs (19 atoms, 54 k-points): from 8 s (bands at 50 k-points) to 18 s (bands at 271 k-points) on 16 vCPUs (AMD EPYC), summing to 70 s.", "r²SCAN single point with band energies, 2 runs (19 atoms, 54 k-points): 7 s (bands at 1 k-point) and 8 s (bands at 14 k-points) on 4 vCPUs (AMD EPYC).", "BoltzTraP2, band interpolation and Boltzmann transport (19 atoms, 6 bands, 580 irreducible k-points): 21 s on 4 vCPUs (AMD EPYC).", "Together these used 21 vCPU-minutes."]}}